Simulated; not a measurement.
{"formula": "ZnIn2S4", "space_group": "P-3m1", "property": "effective masses", "method": {"name": "r²SCAN+rVV10 without spin–orbit coupling or phonons, as the bare bands' conductivity masses, averaged over each edge's carriers at 300 K", "program": "The DFT code and BoltzTraP2 26.3.1"}, "notes": ["A carrier's mass is the harmonic mean over directions.", "The distance to the next band is the least at one k-point, among the states within 0.1 eV of the edge.", "Coordinates of k are in the reciprocal axes of the conventional cell."], "caution": "Some of these results are doubtful; see the notes after them.", "structure": {"cell": {"a": 3.883, "c": 24.777}, "sites": [["Zn", "2d", "1/3", "2/3", 0.0421], ["In", "2c", 0, 0, 0.2316], ["In", "2d", "1/3", "2/3", 0.6068], ["S", "2d", "1/3", "2/3", 0.1836], ["S", "2d", "1/3", "2/3", 0.4388], ["S", "2d", "1/3", "2/3", 0.703], ["S", "2d", "1/3", "2/3", 0.9384]], "relaxed_in": "r²SCAN+rVV10", "starting_structure": "a calculated one from the Materials Project"}, "values": {"electron_mass_mₑ": 0.27, "electron_masses_by_direction_mₑ": {"in the ab plane": 0.24, "along c": 0.34}, "electron_density_of_states_mass_mₑ": 0.24, "effective_density_of_conduction_states_at_300_K_per_cm3": 2.9e+18, "conduction_bottom_at": "Γ", "distance_to_the_next_conduction_band_eV": 0.56, "hole_mass_mₑ": 2.9, "hole_masses_by_direction_mₑ": {"in the ab plane": 2.0, "along c": 37}, "hole_density_of_states_mass_mₑ": 7.2, "effective_density_of_valence_states_at_300_K_per_cm3": 4.9e+20, "valence_top_at": "near k = (0.09, 0.09, 0)", "distance_to_the_next_valence_band_eV": 0.0}, "ground_state": {"method": "r²SCAN+rVV10", "program": "dft", "energy_above_hull_meV_per_atom": 83, "magnetic_order": "none"}, "notes_on_the_results": {"notes": ["The valence band comes within 0.02 eV of its top at Γ too.", "HSE06 puts a band edge in another valley, so the masses may differ from these.", "The gap of these bands, 0.51 eV, is well under HSE06's with spin–orbit coupling, 1.01, so a light band's mass is probably too light.", "The remaining notes are on the crystal's structure and ground state.", "The crystal's relaxation moved far from the starting structure.", "The crystal lies 83 meV per atom above another structure of this formula, one from the Materials Project in space group Fd-3m.", "At its size, the gap in r²SCAN+rVV10 is typically 20 to 40% too narrow, by our tests, and can be under half the real one."], "on_the_method": {"known_error": "These bands' gap is far from HSE06's, which our tests don't cover, and a light band's mass can then be off by a factor of two or more."}}, "run_times": {"this_property": ["r²SCAN+rVV10 single point with band energies, 6 runs (14 atoms, 144 k-points): from 7 s (bands at 27 k-points) to 26 s (bands at 320 k-points) on 16 vCPUs (AMD EPYC), summing to 94 s.", "r²SCAN+rVV10 single point with band energies (14 atoms, 144 k-points, bands at 1 k-point): 10 s on 4 vCPUs (AMD EPYC).", "BoltzTraP2, band interpolation and Boltzmann transport (14 atoms, 4 bands, 341 irreducible k-points): 11 s on 4 vCPUs (AMD EPYC).", "Together these used 26 vCPU-minutes."]}}